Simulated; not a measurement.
{"material": "KTaO₃/KTa₀.₂₅Sb₀.₇₅O₃ on KTaO₃(001)", "family": "junctions of perovskite oxides", "design": {"substrate": "KTaO3", "face": "001", "first": "KTaO3", "second": "KTa0.25Sb0.75O3"}, "junction": "KTaO₃/KTa₀.₂₅Sb₀.₇₅O₃ on KTaO₃(001)", "structure": "perovskite", "substrate": "KTaO₃", "face": "(001)", "method": {"program": "dft", "version": "0.2.0 for most permittivities and relaxations of superlattices", "settings": "PAW at 520 eV. Each layer is relaxed in r²SCAN as a strained bulk crystal. Its band edges are those of a dielectric-dependent hybrid, which is PBE0 with its share of exact exchange set once to the inverse of the layer's electronic permittivity in r²SCAN. r²SCAN adds the shifts from a finer k-mesh and from spin–orbit coupling. The potentials at the atoms of an r²SCAN superlattice line up the two layers, whose middles are held while the interfaces relax, and the barriers are the mean of its two interfaces'."}, "check_against_measurements": {"summary": "The barrier for holes was compared with five measured junctions (Schafranek et al., 2011; Treske et al., 2015; Baniecki et al., 2017; Kim et al., 2019; Hoffmann et al., 2026), which are too few for a verdict. Two of the five are photoemission values that their authors think 0.3 and 0.4 eV too small, and two more junctions were left out since laboratories disagree. Its mean error was 0.58 eV in a value, more than the measured values' mean size of 0.34 eV, and 0.43 eV in a change between two junctions, which beats predicting no change (0.73 eV) only through one of the five. Two barriers calculated as 1.1 eV were measured as 0.16 and 0.30 eV, and one calculated as −0.54 eV as 0.15 eV. HSE06, which hadn't been chosen beforehand, did better on the same five, with 0.37 eV in a value and 0.16 eV in a change. The barrier for electrons did worse than predicting no change, with a mean error of 1.2 eV on six junctions, whose values were derived from valence offsets and gaps, or from tunnelling fits that their authors call underestimates (Kim et al., 2017 and 2019; Cho et al., 2021). Alloys and the gaps are unchecked.", "properties": {"barrier for holes": {"bar": "missed, with too few cases, an error in a change of 0.43 eV, against a bar of 0.35 and 0.73 for predicting no change, and an error in a value of 0.58 eV, against a bar of 0.17", "least_change_taken_as_resolved": "0.75 eV"}}, "failed": {"barrier for electrons": "an error in a change of 0.83 eV, against a bar of 0.13 and 0.27 for predicting no change"}}, "warnings": "An alloy is one small ordered cell, the interfaces are undoped, and the atoms don't vibrate. Whether a layer could be grown, or would relax its strain, separate or take another structure, is untested. Each bulk layer keeps a centre of inversion, so a ferroelectric is calculated unpolarised. The superlattice's free planes can polarise. In five junctions with a titanate, barring their moves in the plane changed the r²SCAN line-up by up to 0.05 eV. Relaxed in the DFT code's r²SCAN, eleven alloys' lattice constants lay from 0.1% below to 0.8% above the interpolated ones, so an alloy's strains can be out by that much. Two B cations in equal amounts are in rock-salt order, whose gap may be far from a random alloy's. The layers share an AO plane at one interface and a BO₂ plane at the other, and the barriers are the mean of the two. Those planes leave no charge even where the cations' valences differ, so any electron gas is left out.", "definitions": "The barrier for electrons is the second layer's conduction edge less the first's, and that for holes is the first's valence edge less the second's. Of the four methods, the last is the result, and the only one that the check against measurements speaks of. The substrate only sets the lattice in the plane. Strain is positive under tension, against a lattice that in an alloy is interpolated linearly between calculated ones.", "barriers_from_the_first_layer_into_the_second_eV": {"r²SCAN": {"electrons": -1.128, "holes": -0.108}, "HSE06": {"electrons": -1.25, "holes": 0.045}, "dielectric-dependent hybrid": {"electrons": -1.18, "holes": 0.231}, "that hybrid with spin–orbit coupling": {"electrons": -1.026, "holes": 0.233}}, "calculated_alignment": "staggered (type II)", "layers": [{"material": "KTaO₃", "is_an_ordered_model_of_an_alloy": false, "strains_along_the_cell_vectors_in_the_plane_percent": [0.0, 0.0], "principal_strains_in_the_plane_percent": [0.0, 0.0], "strain_along_the_growth_percent": -0.0, "mean_bonds_A": {"Ta–O": 1.995}, "mean_B_O_B_angles_degrees": {"in the plane": 180.0, "across the plane": 180.0}, "electronic_permittivity_r2scan": 4.91, "share_of_exact_exchange": 0.204, "orbitals_of_the_edges_r2scan": {"valence": {"O 2p": 1.0}, "conduction": {"Ta 5d": 1.0}}, "gap_eV": {"r²SCAN": 2.626, "HSE06": 3.579, "dielectric-dependent hybrid": 3.922, "that hybrid with spin–orbit coupling": 3.775}, "structure_before_relaxing_A": {"symbols": ["O", "O", "O", "O", "O", "O", "O", "O", "O", "O", "O", "O", "Ta", "Ta", "Ta", "Ta", "K", "K", "K", "K"], "cell": [[5.643, 0.0, 0.0], [0.0, 5.643, 0.0], [0.0, 0.0, 7.98]], "positions": [[1.269675, 1.551825, -0.19951], [4.091175, 1.269675, 0.19951], [1.551825, 4.373325, -0.19951], [4.373325, 4.091175, 0.19951], [0.282136, 0.0, 1.995], [2.539364, 2.8215, 1.995], [1.269675, 1.551825, 4.18951], [4.091175, 1.269675, 3.79049], [1.551825, 4.373325, 4.18951], [4.373325, 4.091175, 3.79049], [-0.282136, 0.0, 5.985], [3.103636, 2.8215, 5.985], [0.0, 0.0, 0.0], [2.8215, 2.8215, 0.0], [0.0, 0.0, 3.99], [2.8215, 2.8215, 3.99], [2.8215, 0.0, 1.995], [0.0, 2.8215, 1.995], [2.8215, 0.0, 5.985], [0.0, 2.8215, 5.985]]}, "structure_after_relaxing_A": {"symbols": ["O", "O", "O", "O", "O", "O", "O", "O", "O", "O", "O", "O", "Ta", "Ta", "Ta", "Ta", "K", "K", "K", "K"], "cell": [[5.643, 0.0, 0.0], [0.0, 5.643, 0.0], [0.0, 0.0, 7.979833]], "positions": [[1.410542, 1.410984, 7.979311], [4.232042, 1.410516, 0.000522], [1.410958, 4.232484, 7.979311], [4.232458, 4.232016, 0.000522], [0.000791, -5.2e-05, 1.994958], [2.820709, 2.821448, 1.994958], [1.410542, 1.410984, 3.990439], [4.232042, 1.410516, 3.989395], [1.410958, 4.232484, 3.990439], [4.232458, 4.232016, 3.989395], [5.642209, 5.2e-05, 5.984875], [2.822291, 2.821552, 5.984875], [0.0, -0.0, 0.0], [2.8215, 2.8215, 0.0], [0.0, -0.0, 3.989917], [2.8215, 2.8215, 3.989917], [2.821659, -0.000217, 1.994958], [-0.000159, 2.821283, 1.994958], [2.821341, 0.000217, 5.984875], [0.000159, 2.821717, 5.984875]]}}, {"material": "KTa₀.₂₅Sb₀.₇₅O₃", "is_an_ordered_model_of_an_alloy": true, "strains_along_the_cell_vectors_in_the_plane_percent": [0.48, 0.48], "principal_strains_in_the_plane_percent": [0.48, 0.48], "strain_along_the_growth_percent": -0.31, "mean_bonds_A": {"Ta–O": 1.991, "Sb–O": 1.989}, "mean_B_O_B_angles_degrees": {"in the plane": 180.0, "across the plane": 180.0}, "electronic_permittivity_r2scan": 4.23, "share_of_exact_exchange": 0.236, "orbitals_of_the_edges_r2scan": {"valence": {"O 2p": 1.0}, "conduction": {"O 2s": 0.2, "O 2p": 0.232, "Ta 6s": 0.034, "Ta 5d": 0.005, "Sb 5s": 0.51, "K 4s": 0.013}}, "gap_eV": {"r²SCAN": 1.391, "HSE06": 2.375, "dielectric-dependent hybrid": 2.973, "that hybrid with spin–orbit coupling": 2.982}, "structure_before_relaxing_A": {"symbols": ["O", "O", "O", "O", "O", "O", "O", "O", "O", "O", "O", "O", "Ta", "Sb", "Sb", "Sb", "K", "K", "K", "K"], "cell": [[5.643, 0.0, 0.0], [0.0, 5.643, 0.0], [0.0, 0.0, 7.919178]], "positions": [[1.269675, 1.551825, -0.197985], [4.091175, 1.269675, 0.197985], [1.551825, 4.373325, -0.197985], [4.373325, 4.091175, 0.197985], [0.282142, 0.0, 1.979795], [2.539358, 2.8215, 1.979795], [1.269675, 1.551825, 4.157574], [4.091175, 1.269675, 3.761604], [1.551825, 4.373325, 4.157574], [4.373325, 4.091175, 3.761604], [-0.282142, 0.0, 5.939384], [3.103642, 2.8215, 5.939384], [0.0, 0.0, 0.0], [2.8215, 2.8215, 0.0], [0.0, 0.0, 3.959589], [2.8215, 2.8215, 3.959589], [2.8215, 0.0, 1.979795], [0.0, 2.8215, 1.979795], [2.8215, 0.0, 5.939384], [0.0, 2.8215, 5.939384]]}, "structure_after_relaxing_A": {"symbols": ["O", "O", "O", "O", "O", "O", "O", "O", "O", "O", "O", "O", "Ta", "Sb", "Sb", "Sb", "K", "K", "K", "K"], "cell": [[5.643, 0.0, 0.0], [0.0, 5.643, 0.0], [-1.9e-05, -1.2e-05, 7.917371]], "positions": [[1.410581, 1.410529, 7.917331], [4.232459, 1.410599, 9.2e-05], [1.410522, 4.232389, 7.917279], [4.2324, 4.232459, 4e-05], [9.7e-05, -3.4e-05, 1.983058], [2.821327, 2.821551, 1.983208], [1.411293, 1.411537, 3.958746], [4.231443, 1.411299, 3.958555], [1.411538, 4.231689, 3.958816], [4.231688, 4.231451, 3.958625], [5.642884, 2.2e-05, 5.934313], [2.821654, 2.821437, 5.934163], [-0.0, -0.0, -0.0], [2.8215, 2.8215, -0.0], [-1e-05, -6e-06, 3.958685], [2.82149, 2.821494, 3.958685], [2.821495, -4e-06, 1.989711], [-4.2e-05, 2.821497, 1.989713], [2.821486, -8e-06, 5.92766], [2.3e-05, 2.821491, 5.927658]]}}], "superlattice": {"thicknesses_A": {"KTa₀.₂₅Sb₀.₇₅O₃": 21.8, "KTaO₃": 25.9}, "atoms_held": [1, 3, 6, 8, 11, 14, 17, 20, 23, 26, 29, 31, 34, 36, 39, 42, 45, 48, 51, 53, 56, 59, 63, 66, 70, 73, 76, 79, 82, 85, 89, 92, 95, 98, 102, 105, 108, 111, 115, 118], "structure_before_relaxing_A": {"symbols": ["O", "O", "O", "O", "O", "O", "O", "O", "O", "O", "O", "O", "O", "O", "O", "O", "O", "O", "O", "O", "O", "O", "O", "O", "O", "O", "O", "O", "O", "O", "O", "O", "O", "Ta", "Ta", "Ta", "Sb", "Sb", "Sb", "Sb", "Sb", "Sb", "Sb", "Sb", "K", "K", "K", "K", "K", "K", "K", "K", "K", "K", "K", "O", "O", "O", "O", "O", "O", "O", "O", "O", "O", "O", "O", "O", "O", "O", "O", "O", "O", "O", "O", "O", "O", "O", "O", "O", "O", "O", "O", "O", "O", "O", "O", "O", "O", "O", "O", "O", "O", "O", "Ta", "Ta", "Ta", "Ta", "Ta", "Ta", "Ta", "Ta", "Ta", "Ta", "Ta", "Ta", "Ta", "K", "K", "K", "K", "K", "K", "K", "K", "K", "K", "K", "K", "K"], "cell": [[5.643, 0.0, 0.0], [0.0, 5.643, 0.0], [-5.2e-05, -3.3e-05, 47.707228]], "positions": [[1.410548, 1.410508, 47.707188], [1.410581, 1.410529, 7.917331], [1.410562, 1.410517, 15.834702], [4.23244, 1.410587, 7.917463], [4.232421, 1.410575, 15.834834], [1.410489, 4.232368, 47.707136], [1.410522, 4.232389, 7.917279], [1.410503, 4.232377, 15.83465], [4.232381, 4.232447, 7.917411], [4.232362, 4.232435, 15.834782], [9.7e-05, 5.642966, 1.983058], [7.8e-05, 5.642954, 9.900429], [5.9e-05, 5.642942, 17.8178], [2.821327, 2.821551, 1.983208], [2.821308, 2.821539, 9.900579], [2.821289, 2.821527, 17.81795], [1.411293, 1.411537, 3.958746], [1.411274, 1.411525, 11.876117], [1.411255, 1.411513, 19.793488], [4.231443, 1.411299, 3.958555], [4.231424, 1.411287, 11.875926], [4.231405, 1.411275, 19.793297], [1.411538, 4.231689, 3.958816], [1.411519, 4.231677, 11.876187], [1.4115, 4.231665, 19.793558], [4.231688, 4.231451, 3.958625], [4.231669, 4.231439, 11.875996], [4.23165, 4.231427, 19.793367], [5.642884, 2.2e-05, 5.934313], [5.642865, 1e-05, 13.851684], [2.821654, 2.821437, 5.934163], [2.821635, 2.821425, 13.851534], [2.821616, 2.821413, 21.768905], [0.0, -0.0, 0.0], [5.642981, 5.642988, 7.917371], [5.642962, 5.642976, 15.834742], [2.821481, 2.821488, 7.917371], [2.821462, 2.821476, 15.834742], [5.64299, 5.642994, 3.958685], [5.642971, 5.642982, 11.876056], [5.642952, 5.64297, 19.793427], [2.82149, 2.821494, 3.958685], [2.821471, 2.821482, 11.876056], [2.821452, 2.82147, 19.793427], [2.821495, 5.642996, 1.989711], [2.821476, 5.642984, 9.907082], [2.821457, 5.642972, 17.824453], [5.642958, 2.821497, 1.989713], [5.642939, 2.821485, 9.907084], [5.64292, 2.821473, 17.824455], [2.821486, 5.642992, 5.92766], [2.821467, 5.64298, 13.845031], [2.3e-05, 2.821491, 5.927658], [4e-06, 2.821479, 13.845029], [-1.5e-05, 2.821467, 21.7624], [1.41049, 1.410951, 23.767206], [1.41049, 1.410951, 31.747039], [1.41049, 1.410951, 39.726872], [4.23199, 1.410483, 23.76825], [4.23199, 1.410483, 31.748083], [4.23199, 1.410483, 39.727916], [4.232042, 1.410516, 0.000522], [1.410906, 4.232451, 23.767206], [1.410906, 4.232451, 31.747039], [1.410906, 4.232451, 39.726872], [4.232406, 4.231983, 23.76825], [4.232406, 4.231983, 31.748083], [4.232406, 4.231983, 39.727916], [4.232458, 4.232016, 0.000522], [0.000739, 5.642915, 25.762686], [0.000739, 5.642915, 33.742519], [0.000739, 5.642915, 41.722352], [2.820657, 2.821415, 25.762686], [2.820657, 2.821415, 33.742519], [2.820657, 2.821415, 41.722352], [1.41049, 1.410951, 27.758167], [1.41049, 1.410951, 35.738], [1.41049, 1.410951, 43.717833], [4.23199, 1.410483, 27.757123], [4.23199, 1.410483, 35.736956], [4.23199, 1.410483, 43.716789], [1.410906, 4.232451, 27.758167], [1.410906, 4.232451, 35.738], [1.410906, 4.232451, 43.717833], [4.232406, 4.231983, 27.757123], [4.232406, 4.231983, 35.736956], [4.232406, 4.231983, 43.716789], [5.642157, 1.9e-05, 21.77277], [5.642157, 1.9e-05, 29.752603], [5.642157, 1.9e-05, 37.732436], [5.642157, 1.9e-05, 45.712269], [2.822239, 2.821519, 29.752603], [2.822239, 2.821519, 37.732436], [2.822239, 2.821519, 45.712269], [5.642948, 5.642967, 23.767728], [5.642948, 5.642967, 31.747561], [5.642948, 5.642967, 39.727394], [2.821448, 2.821467, 23.767728], [2.821448, 2.821467, 31.747561], [2.821448, 2.821467, 39.727394], [2.8215, 2.8215, -0.0], [5.642948, 5.642967, 27.757645], [5.642948, 5.642967, 35.737478], [5.642948, 5.642967, 43.717311], [2.821448, 2.821467, 27.757645], [2.821448, 2.821467, 35.737478], [2.821448, 2.821467, 43.717311], [2.821607, 5.64275, 25.762686], [2.821607, 5.64275, 33.742519], [2.821607, 5.64275, 41.722352], [5.642789, 2.82125, 25.762686], [5.642789, 2.82125, 33.742519], [5.642789, 2.82125, 41.722352], [2.821289, 0.000184, 21.77277], [2.821289, 0.000184, 29.752603], [2.821289, 0.000184, 37.732436], [2.821289, 0.000184, 45.712269], [0.000107, 2.821684, 29.752603], [0.000107, 2.821684, 37.732436], [0.000107, 2.821684, 45.712269]]}, "structure_after_relaxing_A": {"symbols": ["O", "O", "O", "O", "O", "O", "O", "O", "O", "O", "O", "O", "O", "O", "O", "O", "O", "O", "O", "O", "O", "O", "O", "O", "O", "O", "O", "O", "O", "O", "O", "O", "O", "Ta", "Ta", "Ta", "Sb", "Sb", "Sb", "Sb", "Sb", "Sb", "Sb", "Sb", "K", "K", "K", "K", "K", "K", "K", "K", "K", "K", "K", "O", "O", "O", "O", "O", "O", "O", "O", "O", "O", "O", "O", "O", "O", "O", "O", "O", "O", "O", "O", "O", "O", "O", "O", "O", "O", "O", "O", "O", "O", "O", "O", "O", "O", "O", "O", "O", "O", "O", "Ta", "Ta", "Ta", "Ta", "Ta", "Ta", "Ta", "Ta", "Ta", "Ta", "Ta", "Ta", "Ta", "K", "K", "K", "K", "K", "K", "K", "K", "K", "K", "K", "K", "K"], "cell": [[5.643, 0.0, 0.0], [0.0, 5.643, 0.0], [-5.2e-05, -3.3e-05, 47.707228]], "positions": [[1.410658, 1.410564, 47.692658], [1.410581, 1.410529, 7.917331], [1.410916, 1.410645, 15.836312], [4.23244, 1.410587, 7.917463], [4.232513, 1.410696, 15.836319], [1.410599, 4.232312, 47.692606], [1.410522, 4.232389, 7.917279], [1.410857, 4.232249, 15.83626], [4.232381, 4.232447, 7.917411], [4.232454, 4.232314, 15.836267], [-0.000138, 5.642966, 1.983759], [7.8e-05, 5.642954, 9.900429], [0.000392, 5.642942, 17.820458], [2.821375, 2.821551, 1.983696], [2.821308, 2.821539, 9.900579], [2.821879, 2.821527, 17.820335], [1.41088, 1.411258, 3.955779], [1.411274, 1.411525, 11.876117], [1.4114, 1.411178, 19.801588], [4.231594, 1.411017, 3.955751], [4.231424, 1.411287, 11.875926], [4.232352, 1.410913, 19.801615], [1.411125, 4.231968, 3.955849], [1.411519, 4.231677, 11.876187], [1.411645, 4.232, 19.801658], [4.231839, 4.231733, 3.955821], [4.231669, 4.231439, 11.875996], [4.232597, 4.231789, 19.801685], [5.642865, 2.2e-05, 5.934946], [5.642865, 1e-05, 13.851684], [2.821484, 2.821437, 5.93481], [2.821635, 2.821425, 13.851534], [2.822032, 2.821413, 21.775141], [0.000178, 0.0, -0.006698], [5.642981, 5.642988, 7.917371], [5.643177, 5.642976, 15.837146], [2.821481, 2.821488, 7.917371], [2.821701, 2.821476, 15.835387], [5.642854, 5.642994, 3.959252], [5.642971, 5.642982, 11.876056], [5.643521, 5.64297, 19.798859], [2.821357, 2.821494, 3.962227], [2.821471, 2.821482, 11.876056], [2.821996, 2.82147, 19.795451], [2.821392, 5.642996, 1.987529], [2.821476, 5.642984, 9.907082], [2.821903, 5.642972, 17.828679], [5.642985, 2.821497, 1.987531], [5.642939, 2.821485, 9.907084], [5.643394, 2.821473, 17.828531], [2.821365, 5.642992, 5.927121], [2.821467, 5.64298, 13.845031], [-7.3e-05, 2.821491, 5.927118], [4e-06, 2.821479, 13.845029], [0.000575, 2.821467, 21.772566], [1.411202, 1.410886, 23.774531], [1.41049, 1.410951, 31.747039], [1.410709, 1.410951, 39.727044], [4.232932, 1.41043, 23.774574], [4.23199, 1.410483, 31.748083], [4.23221, 1.410482, 39.727592], [4.232214, 1.410401, -0.014574], [1.411618, 4.232516, 23.774531], [1.410906, 4.232451, 31.747039], [1.411125, 4.232451, 39.727044], [4.233348, 4.232036, 23.774574], [4.232406, 4.231983, 31.748083], [4.232626, 4.231984, 39.727592], [4.23263, 4.232131, -0.014574], [0.001068, 5.642915, 25.757473], [0.000739, 5.642915, 33.742519], [0.000583, 5.642915, 41.722212], [2.822362, 2.821415, 25.756654], [2.820657, 2.821415, 33.742519], [2.821686, 2.821415, 41.722396], [1.411471, 1.410939, 27.754727], [1.41049, 1.410951, 35.738], [1.410947, 1.410914, 43.716294], [4.232944, 1.410544, 27.754459], [4.23199, 1.410483, 35.736956], [4.23248, 1.410489, 43.716145], [1.411887, 4.232463, 27.754727], [1.410906, 4.232451, 35.738], [1.411363, 4.232488, 43.716294], [4.23336, 4.231922, 27.754459], [4.232406, 4.231983, 35.736956], [4.232896, 4.231977, 43.716145], [5.64359, 1.9e-05, 21.775902], [5.643059, 1.9e-05, 29.750262], [5.642157, 1.9e-05, 37.732436], [5.64318, 1.9e-05, 45.711751], [2.82232, 2.821519, 29.750053], [2.822239, 2.821519, 37.732436], [2.821801, 2.821519, 45.712163], [5.643795, 5.642967, 23.767286], [5.642948, 5.642967, 31.747561], [5.643102, 5.642967, 39.727484], [2.822293, 2.821467, 23.765519], [2.821448, 2.821467, 31.747561], [2.821731, 2.821467, 39.727656], [2.821645, 2.8215, -0.005054], [5.643907, 5.642967, 27.75466], [5.642948, 5.642967, 35.737478], [5.643447, 5.642967, 43.716682], [2.822445, 2.821467, 27.754143], [2.821448, 2.821467, 35.737478], [2.821913, 2.821467, 43.717233], [2.822483, 5.64275, 25.757022], [2.821607, 5.64275, 33.742519], [2.821873, 5.64275, 41.722444], [5.643883, 2.82125, 25.756865], [5.642789, 2.82125, 33.742519], [5.643322, 2.82125, 41.722437], [2.822056, 0.000184, 21.772567], [2.821882, 0.000184, 29.749768], [2.821289, 0.000184, 37.732436], [2.821696, 0.000184, 45.711682], [0.000475, 2.821684, 29.749745], [0.000107, 2.821684, 37.732436], [0.000384, 2.821684, 45.71168]]}}, "run_times": ["r²SCAN relaxation of a strained layer in the DFT code, 4 runs (20 atoms): 20 to 63 s each on 16 vCPUs (AMD EPYC, Intel Xeon).", "r²SCAN bands and permittivity of a strained layer in the DFT code, 2 runs (20 atoms): 50 to 118 s each on 16 vCPUs (AMD EPYC, Intel Xeon).", "r²SCAN, HSE06, dielectric-dependent hybrid and spin–orbit levels of a strained layer in the DFT code, 2 runs (20 atoms): 105 to 203 s each on 16 vCPUs (AMD EPYC, Intel Xeon).", "r²SCAN relaxation of the superlattice (120 atoms): 157 s on 16 vCPUs (Intel Xeon)."]}